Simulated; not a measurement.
{"formula": "TiB", "space_group": "Pnma", "property": "relaxed structure and ground state", "method": {"name": "r²SCAN-L", "program": "VASP 6.6.1", "in_general": "The crystal is relaxed with density functional theory in VASP, a plane-wave PAW code, using r²SCAN-L, a meta-GGA functional that takes the density's Laplacian in place of the orbitals' kinetic energy, with spin. DFT starts from a learned potential's guess (PET-MAD or PET-OMat) where that lies near the starting structure, and from the starting structure too where the guess goes far. A few collinear magnetic orders are tried wherever a moment survives, and the relaxation keeps the starting symmetry unless such an order lowers it. All this is at 0 K, for perfectly ordered crystals, without zero-point energy, spin–orbit coupling, a Hubbard U or long-range dispersion forces. VASP gives the energies, forces and stresses, and our own optimiser moves the atoms and the cell, with the stress corrected for the finite cutoff. With moments it converges badly in VASP at these settings. In our tests on 16 small magnets a tenth of its runs failed, and only four crystals had a result after four or more hours on 16 CPUs. Four elements that it doesn't take here converged in it to energies that seem too low by over 0.1 eV per atom, and a compound could do the same.", "caveats": ["In our tests this functional took one or more elements, which it isn't run on, to energies that seem too low by over 0.1 eV per atom. A compound could do the same."]}, "structure": {"cell": {"a": 6.1, "b": 3.044, "c": 4.555}, "sites": [["Ti", "4c", 0.1774, 0.25, 0.1222], ["B", "4c", 0.03, 0.25, 0.5994]], "relaxed_in": "r²SCAN-L", "starting_structure": "a measured one from the Crystallography Open Database", "before_relaxation": {"space_group": "Pnma", "cell": {"a": 6.12, "b": 3.06, "c": 4.56}, "sites": [["Ti", "4c", 0.177, 0.25, 0.123], ["B", "4c", 0.029, 0.25, 0.603]]}}, "values": {"volume_Å3_per_atom": 10.57, "density_g_per_cm3": 4.61, "formation_energy_eV_per_atom": -0.847, "band_gap_eV": 0.0, "magnetic_order": "none"}, "measured": ["Measured at an unlisted temperature: a = 6.120 Å, b = 3.060 Å and c = 4.560 Å (Wyckoff, Crystal Structures, volume 1, 1963; COD 9008946). The relaxed volume is 1.0% smaller. In the measured cell, the relaxed fractional coordinates put every atom within 0.02 Å of its measured place."], "notes_on_the_results": {"notes": ["Relaxed TiB: space group Pnma, 8 atoms in the primitive cell, 10.57 Å³ per atom, 4.61 g/cm³", "Neighbours: Ti has 7 B (5 at 2.35, 1 at 2.38 and 1 at 2.55 Å) and 10 Ti at 2.87 to 3.26 Å. B has 2 B at 1.81 Å (115° apart) and 7 Ti (5 at 2.35, 1 at 2.38 and 1 at 2.55 Å).", "Formation energy: −0.847 eV per atom, from hcp Ti (space group P6_3/mmc) and α-rhombohedral B (space group R-3m).", "Magnetism: no moments. No lower state came from starting with parallel spins.", "Band gap (r²SCAN-L): none, so it is a metal. The density of states at the Fermi level, averaged over about 0.1 eV, is 0.48 per eV per atom."]}, "run_times": {"this_calculation": ["VASP, r²SCAN-L single point, 4 runs (8 atoms): from 1.9 min (280 k-points, light settings) to 5.8 min (48 k-points, spin-polarised, light settings) on 4 vCPUs (AMD EPYC), summing to 16 min.", "The learned potential PET-OMat, finite-difference Hessian to precondition DFT's relaxation (8 atoms): 9 s on 4 vCPUs (Intel Xeon).", "VASP, r²SCAN-L relaxation (8 atoms, 240 k-points, 3 steps): 2.5 min on 16 vCPUs (AMD EPYC).", "VASP, r²SCAN-L single point with band energies (8 atoms, 500 k-points, bands at 212 k-points): 3.4 min on 16 vCPUs (AMD EPYC).", "Together these used 2.7 vCPU-hours."]}}